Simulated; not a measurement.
{"formula": "Sc2CF2", "space_group": "R-3m", "property": "relaxed structure and formation energy", "method": {"name": "r²SCAN+rVV10", "program": "dft", "known_error": "On layered crystals in our tests, it missed measured formation enthalpies by 0.08 eV per atom and volumes by 1.9% on average; but in 131 F-rich crystals, r²SCAN+rVV10, mostly without a U, made every volume smaller than the measured one, by 6% on average. Its competing phases and elements may have used any of our builds. Put on one zero, their energies agreed within 0.13 meV per atom in nine of ten, but about one magnetic run in fifty ended in another state."}, "notes": ["The hull is built from a list of measured and predicted phases of these elements, in the same method. Most of those were relaxed by a learned potential and then loosely by DFT, which in a few left the potential's cell as it was.", "In our tests the cohesive energies of 22 transition metals missed by 0.4 eV per atom on average, and a compound carries its elements' errors in proportion.", "The gap in r²SCAN+rVV10 is typically 20 to 30% too narrow, by our tests."], "structure": {"cell": {"a": 3.26, "c": 21.147}, "sites": [["Sc", "6c", 0, 0, 0.3931], ["C", "3a", 0, 0, 0], ["F", "6c", 0, 0, 0.2204]], "relaxed_in": "r²SCAN+rVV10", "before_relaxation": {"source": "a calculated one from the Alexandria database", "space_group": "C2/m", "cell": {"a": 5.686, "b": 3.282, "c": 8.4, "beta": 105.34}, "sites": [["Sc", "4i", 0.2723, 0, 0.8435], ["C", "2a", 0, 0, 0], ["F", "4i", 0.4496, 0, 0.2976]]}}, "values": {"formation_energy_eV_per_atom": -2.711, "energy_above_hull_meV_per_atom": 21, "cohesive_energy_eV_per_atom": 6.29, "band_gap_eV": 1.21, "gap_is_direct": false, "least_direct_gap_eV": 1.66, "density_g_per_cm3": 3.58, "volume_Å3_per_atom": 12.97, "magnetic_order": "none", "dimensions_of_bonding": 2, "is_polar": false, "nearest_neighbours_Å": {"Sc–F": 2.19, "Sc–C": 2.27}, "neighbours": {"Sc": "3 F at 2.19 Å and 3 C at 2.27 Å [ScF₃C₃ octahedron, angles 86 to 96°]", "C": "6 Sc at 2.27 Å", "F": "3 Sc at 2.19 Å"}, "shortest_distances_of_other_pairs_Å": {"Sc–Sc": 3.15}, "lowest_mixture_of_other_formulas": [{"formula": "Sc3C2F", "space_group": "Immm", "share_of_atoms": 0.6, "formation_energy_eV_per_atom": -1.585, "structure_is_by_analogy": true}, {"formula": "ScF3", "space_group": "Pnma", "share_of_atoms": 0.4, "formation_energy_eV_per_atom": -4.28, "structure_is_from": "the Materials Project"}], "energy_above_that_mixture_meV_per_atom": -47}, "notes_on_the_results": {"notes": ["DFT reaches this structure both by itself and after a learned potential has taken the relaxation's first steps. No distortion of lower symmetry was looked for, except any that an order of spins or orbitals brings, so the crystal may be unstable against one.", "The crystal's relaxation began in space group C2/m with 5 atoms in the primitive cell, and ended within 0.03 Å of the higher symmetry of space group R-3m.", "Through its 3 C and 3 F, Sc shares edges with 9 Sc, and corners with 3 Sc (Sc–C–Sc 180°).", "The strongest bonds, judged by their lengths, form layers, and the shortest contact between those is F–F at 2.95 Å.", "The formation energy is relative to hcp Sc (ferromagnetic in r²SCAN+rVV10, unlike the real metal; the moments lower that metal by about 40 meV per Sc atom), graphite and F₂ molecules.", "The crystal lies 21 meV per atom above another structure of this formula, one from our own calculations in space group P-3m1. That structure has a formation energy of −2.732 eV per atom and 12.1 Å³ per atom, and is listed with 5 atoms in its primitive cell. On its own mesh of k-points, that structure's gap is 1.3 eV in r²SCAN+rVV10.", "The ScF₃ in the mixture lies 9 meV per atom below a measured form, which is in space group Pm-3m (COD 4127282).", "No moments survive from a start with parallel spins.", "The band gap is indirect, from Γ to the zone-boundary point k = (0, 0.5, 1). The least direct gap lies at the zone-boundary point k = (0, 0.5, 1). Here k is in the reciprocal axes of the conventional cell."]}, "run_times": {"relaxation_and_ground_state": ["The learned potential PET-MAD, first guess at the structure, which DFT may not use (5 atoms): 17 s on 4 vCPUs (AMD EPYC).", "r²SCAN+rVV10 single point, 2 runs (5 atoms, spin-polarised): 7 s (147 k-points) and 7 s (120 k-points) on 4 vCPUs (AMD EPYC).", "r²SCAN+rVV10 relaxation, 5 runs (5 atoms): from 7 s (100 k-points, 2 steps) to 10 s (72 k-points, 9 steps) on 4 vCPUs (AMD EPYC), summing to 44 s.", "r²SCAN+rVV10 relaxation (5 atoms, 576 k-points, 2 steps): 6 s on 16 vCPUs (AMD EPYC).", "r²SCAN+rVV10 single point with band energies, 2 runs (5 atoms, 144 k-points): 6 s (bands at 63 k-points) and 11 s (bands at 233 k-points) on 4 vCPUs (AMD EPYC).", "Together these used 7.7 vCPU-minutes."]}}